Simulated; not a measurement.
{"formula": "Ag3Sc3TiTe8", "space_group": "R-3m", "property": "plasma frequency and Fermi velocity", "method": {"name": "r²SCAN+rVV10", "program": "The DFT code and BoltzTraP2 26.3.1", "known_error": "In our tests on 28 metals, its plasma frequencies missed the measured ones by 13% in the median and were mostly too high, most of all in the magnets Fe and FeSn, at 1.7 and 2.6 times the measured."}, "notes": ["BoltzTraP2 interpolated the bands from 417 irreducible k-points. The sums over the Fermi surface are at 300 K, without spin–orbit coupling. The plasma frequency is Drude's, unscreened. All electrons are taken to have one mean free path λ, which isn't calculated. Correlations that make electrons heavier are left out.", "The remaining notes are on the crystal's structure and ground state.", "r²SCAN+rVV10 puts Cu's and Ag's filled d levels too high, so such a compound's gap is typically 0.6 to 1.1 eV too narrow, and can close."], "caution": "Some of these results are doubtful; see the notes after them.", "values": {"plasma_frequency_eV": 0.49, "rms_fermi_velocity_1e5_m_per_s": 2.33, "resistivity_times_mean_free_path_1e-16_ohm_m2": 559, "lowest_plasma_frequency_eV": 0.29, "highest_plasma_frequency_eV": 0.57, "resistivity_times_mean_free_path_along_best_axis_1e-16_ohm_m2": 455, "resistivity_times_mean_free_path_along_worst_axis_1e-16_ohm_m2": null}, "structure": {"cell": {"a": 8.207, "c": 21.209}, "sites": [["Ag", "9d", 0.5, 0, 0.5], ["Sc", "9e", 0.5, 0, 0], ["Ti", "3a", 0, 0, 0], ["Te", "6c", 0, 0, 0.2524], ["Te", "18h", 0.1616, 0.8384, 0.0781]], "relaxed_in": "r²SCAN+rVV10", "starting_structure": "a calculated one from the Alexandria database"}, "ground_state": {"method": "r²SCAN+rVV10", "program": "dft", "energy_above_hull_meV_per_atom": 77, "magnetic_order": "none"}, "notes_on_the_results": {"notes": ["The plasma frequency is 0.57 eV in the ab plane and 0.29 along c, with a root mean square of 0.49. On their own k-mesh, these sums have 0.047 states per eV and atom at the Fermi level.", "The resistivity times λ is 455 × 10⁻¹⁶ Ω m² in the ab plane and 1000 along c, with a harmonic mean of 559. A product of over 999 isn't given as a value, since it is only rough, and the k-mesh's noise can make it far too low.", "In this method it has few carriers, whose number rests on a slight overlap of the bands, so these figures are only rough.", "The remaining notes are on the crystal's structure and ground state.", "Spin–orbit coupling takes the ground state's density of states at the Fermi level from 0.06 to 0.14 per eV per atom."]}, "run_times": {"this_property": ["r²SCAN+rVV10 single point with band energies, 7 runs (15 atoms, 5×5×5 k-mesh): from 12 s (bands at 32 k-points) to 41 s (bands at 417 k-points) on 16 vCPUs (AMD EPYC), summing to 3.5 min.", "BoltzTraP2, band interpolation and Boltzmann transport, 4 runs (15 atoms, 5 bands): from 2 s (146 irreducible k-points) to 3 s (417 irreducible k-points) on 4 vCPUs (AMD EPYC), summing to 11 s.", "Together these used 57 vCPU-minutes."]}}